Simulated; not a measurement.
{"formula": "La3Ni2In7", "space_group": "Cmmm", "property": "Bader charges", "method": {"name": "r²SCAN, with Bader's analysis of the density", "program": "our DFT code", "known_error": "In our tests on over 100 crystals, our DFT code's and VASP's mean charges of an element differed by 0.01 e in the median, and by about 0.3 e at most, in perchlorates, where our DFT code's match a calculation with all the electrons."}, "notes": ["Sites are numbered by element in the order of the structure's list, and are given only where an element's atoms differ by 0.05 e or more.", "A Bader charge is not an oxidation state: in a salt it's usually smaller, and in an alloy it also counts how the atoms share the space.", "Our own script averages the atoms' charges, and gives any maximum of the density on a bond between two like atoms of a non-metal or metalloid to those atoms.", "Electrons between the atoms, as in an electride, count as an atom's unless the density has a maximum there."], "structure": {"cell": {"a": 4.637, "b": 27.92, "c": 4.621}, "sites": [["La", "2a", 0, 0, 0], ["La", "4j", 0, 0.3186, 0.5], ["Ni", "4i", 0, 0.1291, 0], ["In", "2c", 0.5, 0, 0.5], ["In", "4i", 0, 0.2198, 0], ["In", "4i", 0, 0.4119, 0], ["In", "4j", 0, 0.0884, 0.5]], "relaxed_in": "r²SCAN", "starting_structure": "a calculated one from the Open Quantum Materials Database"}, "values": {"mean_charges_e": {"La": 1.4, "Ni": -0.71, "In": -0.4}, "charges_of_unlike_sites_e": {"La1": 1.24, "La2": 1.48, "In1": -0.51, "In2": -0.73, "In3": -0.21, "In4": -0.2}, "mean_basin_volumes_Å3": {"La": 24.5, "Ni": 18.4, "In": 27.0}}, "ground_state": {"method": "r²SCAN", "program": "our DFT code", "energy_above_hull_meV_per_atom": 21, "magnetic_order": "none"}, "run_times": {"this_property": ["Our DFT code, r²SCAN single point with Bader charges (12 atoms, 288 k-points): 68 s on 4 vCPUs (AMD EPYC)."]}}